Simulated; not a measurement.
{"formula": "Na5OsO6", "space_group": "C2/m", "property": "refractive index and optical absorption", "method": {"name": "r²SCAN by independent particles, moved to HSE06's gap, without excitons, local fields, phonons or spin–orbit coupling", "program": "dft", "known_error": "We have no test on magnets, and in our tests on 54 other crystals with direct gaps over 1.2 eV, it missed the refractive index measured below the gap by 3% on average."}, "notes": ["Spin–orbit coupling, which is left out, may change the gap and this spectrum.", "The onsets share the error of HSE06's gap. In our one test on a magnet of a 4d or 5d metal HSE06's gap was about 2 eV wider than the measured one, and in 44 magnetic insulators of 3d metals it missed by 0.7 eV on average.", "The remaining notes are on the crystal's structure and ground state.", "The magnetic orders were compared without spin–orbit coupling, which is strong on Os, and can change which is lowest.", "r²SCAN can choose the wrong magnetic order, or give one to a crystal that really has none."], "caution": "Some of these results are doubtful; see the notes after them.", "structure": {"cell": {"a": 5.637, "b": 9.681, "c": 5.546, "beta": 110.55}, "sites": [["Na", "2a", 0, 0, 0], ["Na", "4g", 0, 0.3234, 0], ["Na", "4h", 0, 0.1676, 0.5], ["Os", "2d", 0, 0.5, 0.5], ["O", "4i", 0.2998, 0, 0.7033], ["O", "8j", 0.2116, 0.3595, 0.717]], "relaxed_in": "r²SCAN", "starting_structure": "a calculated one from the Materials Project"}, "values": {"refractive_index_at_long_wavelengths": 2.45, "electronic_permittivity": 6.09, "refractive_index_at_589_nm": 1.35, "refractive_index_at_589_nm_by_polarisation": {"along b": 0.18, "at 6° from a": 1.62, "nearly perpendicular to the ab plane": 2.25}, "birefringence_at_long_wavelengths": 0.61, "birefringence_at_589_nm": 2.078, "abbe_number": null, "onset_of_direct_absorption_at_1_per_μm_eV": 1.49, "onset_above_band_gap_eV": 0.07, "onset_of_direct_absorption_at_10_per_μm_eV": 1.51, "direct_absorption_at_589_nm_per_μm": 4.1, "efficiency_of_an_ideal_solar_cell_0.5_μm_thick_by_direct_absorption_percent": 24.0}, "ground_state": {"method": "r²SCAN", "program": "dft", "energy_above_hull_meV_per_atom": 0, "magnetic_order": "antiferromagnetic"}, "notes_on_the_results": {"notes": ["Every transition is moved up by 1.23 eV, which makes the least direct gap 1.49 eV, as in HSE06. The band gap in HSE06 is 1.42 eV, and without phonons nothing is absorbed between the two.", "The transition across r²SCAN's least direct gap is weak: its Kane energy 2|p|²/m is 0.04 eV, as a mean over polarisations. No transition at that point up to 3.0 eV higher has a mean Kane energy of 1 eV. But absorption is strong just above that gap, so the transition across the least direct gap doesn't describe the edge.", "The polarisations' onsets lie close together: their spread, from where one reaches 1 per μm to where all do, is 0.04 eV.", "Up to 8 eV, the mean ε₂, smoothed, has peaks of 14 at 1.6 eV, 1.0 at 2.4 eV, 9.7 at 4.3 eV and 2.8 at 5.6 eV.", "Light of 589 nm lies above the direct gap, so the index there is the real part of a complex one, which we haven't tested and which can change fast with the wavelength. The mean index rises by 0.8308 from 656 to 486 nm, for an Abbe number of 0.4, which doesn't count, since the crystal absorbs at or near those wavelengths.", "The mean indices, the absorption, its onsets and the efficiency are from n and k averaged over the three principal polarisations, whose permittivities are the eigenvalues of the complex tensor. The electronic permittivity is the mean of those eigenvalues in the static limit, and so needn't be the mean index squared. At 589 nm the three polarisations have indices of 0.18, 1.62 and 2.25, and coefficients 4πk/λ of 9.4, 2.5 and 0.41 per μm. Where the polarisations differ much, a real film or powder can be far from their mean, depending on its grains' size and orientation. Strong transitions at lower photon energies push at least one polarisation's ε₁ near or below zero there. Local fields and those transitions' lifetimes would move and weaken that resonance, so the values at this wavelength are only rough.", "Sunlight (AM1.5G) offers 31.9 mA/cm² above the band gap of 1.42 eV, of which a film 500 nm thick on a mirror, with no reflection at its front, absorbs 23.3 by direct transitions. With only the radiative loss of a perfect absorber with that gap, a film's efficiency would be 24.0%. That is as uncertain as the absorption near the edge.", "The shift exceeds the gap that it corrects, so the strength of the absorption near the edge is uncertain. Where that absorption is strong, the index is uncertain too, even at long wavelengths. In a magnet one shift for all transitions is crude, and those within an ion's own shell, which colour many such crystals, are missing. If p, d or f levels of Os form a band edge, spin–orbit coupling mixes them, which can brighten a weak or forbidden transition, though not one that parity forbids.", "HSE06 can hold up moments and open a false gap in a compound of a 4d or 5d metal that is really a metal, as many ruthenates and molybdates are.", "The remaining notes are on the crystal's structure and ground state.", "Without a U, the gap in r²SCAN of a compound with moments on an open d shell can be several times too narrow."]}, "run_times": {"this_property": ["HSE06 single point with band energies (24 atoms, 30 k-points, bands at 10 k-points, spin-polarised): 73 s on 16 vCPUs (AMD EPYC).", "r²SCAN single point with independent-particle optics, 2 runs (24 atoms, 300 k-points, spin-polarised): 68 s (1 k-point for the optics, 38 empty bands) and 23 min (75 empty bands) on 16 vCPUs (AMD EPYC).", "Together these used 6.7 vCPU-hours."]}}